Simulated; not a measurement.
{"formula": "RbMg(CO3)F", "space_group": "P-62m", "property": "lattice thermal conductivity", "of": {"temperature_K": 600}, "method": {"name": "the phonons' Boltzmann equation with three-phonon, four-phonon and isotope scattering, and wave-like tunnelling between branches, on forces from r²SCAN", "program": "The DFT code, phono3py 4.13 and FourPhonon 1.3, with our own scripts for the force constants", "known_error": "In our tests near 300 K, some in PBEsol, crystals that were too anharmonic for this method or had imaginary modes came out at 0.3 to 4 times the measured value."}, "notes": ["An element's sites are numbered in the order in which the structure lists them.", "Wavevectors q are in the reciprocal axes of the conventional cell.", "The remaining notes are on the crystal's structure and ground state.", "The gap in r²SCAN is typically 20 to 30% too narrow, by our tests."], "caution": "Some of these results are doubtful; see the notes after them.", "structure": {"cell": {"a": 9.017, "c": 3.934}, "sites": [["Rb", "3f", 0.3846, 0, 0], ["Mg", "3g", 0.7211, 0, 0.5], ["C", "1b", 0, 0, 0.5], ["C", "2d", "1/3", "2/3", 0.5], ["O", "3g", 0.1425, 0, 0.5], ["O", "6k", 0.2012, 0.6849, 0.5], ["F", "3f", 0.7233, 0, 0]], "relaxed_in": "r²SCAN", "starting_structure": "a measured one from the Crystallography Open Database"}, "values": {"conductivity_W_per_m_K": null}, "ground_state": {"method": "r²SCAN", "program": "dft", "energy_above_hull_meV_per_atom": 0, "magnetic_order": "none"}, "notes_on_the_results": {"notes": ["The conductivity isn't settled, since at 600 K the calculated widths of its phonons are on average 49.2% of their frequencies, counting none as over 100%, and we trust this perturbation theory only up to 8%. Without four-phonon scattering, whose calculated rates are unsure once they are so high, the mean width would be 13.7%. The fitted force constants give no imaginary phonon.", "The solution itself came to 1.17 W/(m K), as a mean over directions. That and the figures below may be far off, and count as no values. In our tests, crystals that were too anharmonic mostly came out at 0.4 to 0.9 times their measured conductivities, but CuI at 4 times. The force constants were fitted to the forces in 68 randomly displaced supercells, with Born charges found by perturbation theory with r²SCAN.", "By direction, the solution came to 1.27 W/(m K) in the plane of a and b, and 0.99 along c.", "The heat capacity is 2.72 MJ/(m³ K). In displacements as large as classical thermal motion's, the cubic forces are 20% of the harmonic ones. The strongest bonds set that figure, which says little of a loosely held atom. Over all the modes, most of which carry little heat, the phonons' widths are on average 49.2% of their frequencies, and would be 13.7% without four-phonon scattering. Four-phonon collisions make 41% of the scattering of those that carry the heat.", "Half of the heat is carried by phonons below 374 cm⁻¹, and nine tenths below 478, in a spectrum that reaches 1577 and whose widest gap runs from 1163 to 1459. Half is carried by free paths of over 0.83 nm, in modes that hold 3.2% of the heat capacity. Half is carried by phonons that are faster than 3.9 km/s, and half by those that live longer than 0.16 ps. These medians follow whichever modes still carry the heat, so more scattering can raise them.", "By frequency, 48% of the heat is carried below 350 cm⁻¹, and from there, in steps of 50 cm⁻¹, the shares are 19, 16 and 13%, with 4% above 500. By branch, counted from the lowest at each wavevector, the first 6 carry 0, 1, 0, 0, 0 and 0%, and the other 57 together 98%.", "These are the 8 modes with the largest shares of the heat on this mesh of 325 wavevectors, each with its number of equivalent wavevectors, its frequency, speed and lifetime, and their joint share: branch 42 at q = (1/5, 0, 5/13), ×12, 381 cm⁻¹, 5.6 km/s, 0.20 ps, 1.7%; branch 36 at q = (1/5, 0, 3/13), ×12, 310 cm⁻¹, 4.7 km/s, 0.30 ps, 1.7%; branch 36 at q = (2/5, 1/5, 3/13), ×12, 310 cm⁻¹, 4.8 km/s, 0.29 ps, 1.6%; branch 36 at q = (2/5, 0, 3/13), ×12, 310 cm⁻¹, 4.8 km/s, 0.28 ps, 1.6%; branch 34 at q = (1/5, 1/5, 3/13), ×12, 302 cm⁻¹, 5.4 km/s, 0.18 ps, 1.4%; branch 35 at q = (2/5, 1/5, 4/13), ×12, 339 cm⁻¹, 5.6 km/s, 0.16 ps, 1.4%; branch 42 at q = (2/5, 0, 5/13), ×12, 381 cm⁻¹, 5.4 km/s, 0.16 ps, 1.3%; branch 40 at q = (1/5, 0, 5/13), ×12, 377 cm⁻¹, 5.2 km/s, 0.17 ps, 1.3%. The modes nearest Γ also stand for the longer waves that the mesh misses, so their shares, and those of the lowest frequencies, depend on the mesh. The four-phonon rates are sampled at random, so the lifetime and share of a mode that is scattered mostly that way can be far off.", "It would be 43% higher without four-phonon scattering, the same with one isotope of each element, and 4% lower by relaxation times, which treat every collision as resisting the flow. Tunnelling between modes gives 78% of it, or 0.92 W/(m K), which is left out of the shares of the heat above. In grains of 100 nm, whose walls scatter every phonon, it is 1.17 W/(m K), or 100% as much. That includes 0.92 W/(m K) of tunnelling, which was calculated again with the walls' scattering added to the modes' widths. Of the heat in those grains, tunnelling aside, half is carried below 373 cm⁻¹ and nine tenths below 478, and the lowest three branches carry 1%. With tunnelling, the conductivity within such a grain is 1.27 W/(m K) along a, 1.27 along b and 0.98 along c. Tunnelling isn't calculated again for the mean values without four-phonon scattering and with one isotope of each element, but is held at 0.92 W/(m K).", "By the fitted force constants, the lowest optical mode at Γ is 43 cm⁻¹, moving the atoms mostly perpendicular to c, with 96% of its kinetic energy on O (96% on O2); and the lowest mode of the waves that double the cell, at M, is 45 cm⁻¹, moving the atoms mostly along c, with 38% of its kinetic energy on Rb, 34% on O (25% on O2), 14% on Mg and 11% on F. A mode can be low because its atoms are heavy, so these shares needn't show which atom is held most loosely.", "At 600 K its phonons are strongly damped. Heat then also shifts their frequencies, which is left out, and can change the value by a third or more. The widths and the four-phonon share may be too high, and the conductivity too low, since the crystal has stiff bonds, with phonons up to 1577 cm⁻¹, and where such bonds swing, as in a molecular ion, this method can overstate four-phonon scattering.", "A separate calculation of its harmonic spectrum, by frozen waves, found no imaginary mode at its own wavevectors."]}, "run_times": {"this_property": ["Drawing of randomly displaced supercells: 3 s on 4 vCPUs (Intel Xeon).", "r²SCAN single point, 12 runs: from 13 s to 19 s (both of those: 63 atoms, 4 k-points) on 4 vCPUs (AMD EPYC), summing to 3.2 min.", "r²SCAN single point, 60 runs: from 7 s (84 atoms, 4 k-points) to 23 s (105 atoms, 2×2×2 k-mesh) on 16 vCPUs (AMD EPYC), summing to 11 min.", "r²SCAN DFPT permittivity and Born charges with their ground state (21 atoms, 54 k-points, further k-points of its own for the field's response): 14 s on 16 vCPUs (AMD EPYC).", "phono3py and FourPhonon, phonon Boltzmann transport with three-phonon scattering and randomly sampled four-phonon processes, after a fit of force constants to given forces (21 atoms, 325 three-phonon q-points): 2.9 min on 16 vCPUs (Intel Xeon).", "Together these used 4.0 vCPU-hours."]}}